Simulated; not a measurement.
{"step": "SiHCl3* → SiHCl2* + Cl*", "covered_by": "CO*, 6 in the cell, or 6.2 a nm²", "face": "CsCl-type RuSi(110)", "about": "Part of a network of reactions for the thermal atomic layer deposition of RuSi on itself. The slab was cut from the crystal at rev-vdW-DF2's lattice (a = 2.931 Å), and is 6.3 Å thick, with its lowest 50% of atoms held and Ru and Si outermost. In rev-vdW-DF2 it had the lowest surface energy of 8 endings of 5 low-index faces that aren't polar, each in its smallest cell, at chemical potentials midway between those of the film's equilibria with its two neighbouring solids. In rev-vdW-DF2's tests of this slab with Cl, CO and an adatom, a finer k-mesh than the energies' moved an energy of adsorption by up to 0.03 eV (1.5%), a wider cell (where the site was the same) by 0.02 eV (1.1%), and more held layers by 0.04 eV (2.2%), where the percentages are of those energies' mean size. The film is taken to be this form of the crystal, though it may grow in another, or be amorphous.", "method": "Plane-wave PAW DFT in our DFT code. rev-vdW-DF2 made the structures and vibrations, from starts that learned potentials proposed, and r²SCAN+rVV10, optB88-vdW and RPBE are single points on those structures. optB88-vdW is close kin to rev-vdW-DF2, so their agreement shows little. RPBE has no dispersion, so it binds large fragments too weakly, to the slab and to each other. A star marks what is adsorbed. Energies are electronic, with no zero-point energy unless they say so. PET-MAD ran with D3 dispersion. The slab is Ru32Si32, with its lowest 32 atoms held, in a cell of 0.97 nm² by 25 Å, with a dipole correction. Its k-mesh is 2×2 shifted for structures and 3×3 for energies, which are extrapolated from a Gaussian smearing of 0.2 eV. Each energy had a search for lower electronic states. rev-vdW-DF2's also tested for a magnet, and the other methods have spin only where it found one. In a bond or a structure the slab's atoms are marked (s) and the layer's (l), and z is from the slab's highest atom under the layer alone. Atoms count as bonded within 1.22 times the sum of their covalent radii plus 0.1 Å, and hollows of different stacking aren't told apart. Wavenumbers are with the slab held still, so by the reduced mass the stretch of a bond to one of its atoms is too low, by up to about half where that atom is much the lighter. The layer is held still too, so the stretch of a heavy atom's bond to one of its light atoms can be several times too low. The layer's copies are spectators, and whatever the equation names is added to them. Every structure has that same count, which stay whole on the slab but are arranged anew, and its energy is taken against the layer alone, as its own search arranged it, which needn't be the lowest way. What is added can squeeze the spectators into the rest of a small cell, which can cost more than on a wide face at this coverage. Only a metal atom that is added, bare or in a complex, may bond to spectators, and not if one of its ligands is their like. Any other bond to one counts as another species, and so as another step. Whether such a layer would form, or last at a process's temperature, isn't tested here. Each reactant and product is at its lowest found, in a cell of its own with the whole layer. But SiHCl3* was sought by landing the free molecule, so a lower form may lie behind a barrier. A path may pass through such a form, and the values still count from the given one.", "the_layer_alone_in_rev-vdW-DF2": {"copies_by_their_bonds": {"C to 1 Ru": 6}}, "search": "The learned potential PET-MAD began 36 scans and 80 guesses with the bonds half made, tried tops in 128 further arrangements of the spectators, and refined the lowest. DFT tried 3 of its lowest paths, and a lower one may exist. Moves between sites, of the spectators too, are taken to be faster than the step.", "known_errors": ["Against 15 barriers of small molecules on Ru, Rh, Ir and NiAl, derived from measurements (three are those of functionals that match molecular beams, one of them RPBE), the mean absolute error was 0.41 eV (46% of the mean size) in rev-vdW-DF2, 0.50 (55%) in r²SCAN+rVV10, 0.35 (39%) in optB88-vdW and 0.16 (18%) in RPBE. On average rev-vdW-DF2 put the 7 from the gas 0.56 eV (77%) too low, the 5 splittings on the surface 0.29 eV (31%) too low and the 3 recombinations 0.28 eV (22%) too high. In rev-vdW-DF2, 29 differences between them of over 0.2 eV (0.87 on average) were 58% off, and 86% had the right sign. So rev-vdW-DF2 missed our pass mark (0.2 eV and 25%, with differences under 50% off and 85% right in sign). RPBE met it. Trends between faces are barely tested. No measured case had a halogen, a precursor or a large ligand, or was on Mo or a silicide.", "That check is of clean faces. Among spectators only two values were checked, water's binding among O on Ru and CO's barrier to burning among O on Rh (with 0.44 of a layer, against the measured 0.5), and the mean absolute error was 0.18 eV (20% of the mean size) in rev-vdW-DF2, 0.33 (37%) in r²SCAN+rVV10, 0.18 (21%) in optB88-vdW and 0.27 (30%) in RPBE. These are too few for a pass.", "A lower arrangement may exist. A fragment that is no step's reactant has seldom had such a start.", "Of 161 random states and tops on covered faces, a search twice as long from another seed found one lower by over 0.1 eV for 29 (18%), by 1.12 eV at most, and only a higher one for 25. It found one for 1 of the 2 that had none.", "In 14 random cases with no spin in the narrower cells, VASP's r²SCAN+rVV10 gave the saddles' heights over their two ends within 0.008 eV of this program's on average (1.0% of their mean size), and 0.04 eV at worst."], "outcome": "The top is a saddle that was converged on DFT's forces, with a negative curvature along its mode. DFT relaxations from its two sides gave the structures before and after it. Those could stop at 0.05 eV/Å, so either may be a shelf and no true minimum. It's the highest point of a path of several stages, not all of which DFT followed. The reactants are still whole on both sides of this saddle, so it only changes how they're bound. ", "top_above_the_reactants_eV": {"covered": {"rev-vdW-DF2": 1.24, "r²SCAN+rVV10": 1.27, "optB88-vdW": 1.41, "RPBE": 2.09, "range": "0.85 eV, 57% of their mean size (0.17 eV without RPBE)"}}, "top_above_the_free_molecule_eV": {"covered": {"rev-vdW-DF2": 0.76, "r²SCAN+rVV10": 0.62, "optB88-vdW": 0.77, "RPBE": 2.58, "range": "1.96 eV, 166% of their mean size (0.15 eV without RPBE)", "signs": "agree"}, "clean": {"rev-vdW-DF2": 0.23, "r²SCAN+rVV10": 0.17, "optB88-vdW": 0.23, "RPBE": 1.49}}, "top_above_the_products_eV": {"covered": {"rev-vdW-DF2": 1.9, "r²SCAN+rVV10": 1.96, "optB88-vdW": 1.97, "RPBE": 2.09, "range": "0.19 eV, 10% of their mean size (0.07 eV without RPBE)"}, "clean": {"rev-vdW-DF2": 1.68, "r²SCAN+rVV10": 1.71, "optB88-vdW": 1.58, "RPBE": 1.83}}, "reaction_energy_eV": {"covered": {"rev-vdW-DF2": -0.65, "r²SCAN+rVV10": -0.69, "optB88-vdW": -0.56, "RPBE": 0.0, "range": "0.69 eV, 145% of their mean size (0.13 eV without RPBE)", "signs": "too near zero to tell"}}, "rise_of_the_top_from_the_clean_face_eV": {"rev-vdW-DF2": 0.53, "r²SCAN+rVV10": 0.45, "optB88-vdW": 0.53, "RPBE": 1.09, "range": "0.64 eV, 98% of their mean size (0.08 eV without RPBE)", "signs": "agree"}, "rates": {"about": "By transition-state theory, at kT/h over the highest in free energy of the top and the two sides, with no tunnelling, diffusion or count of equivalent paths. Where two fragments meet, a constant is per site, and is to be multiplied by both coverages. The adsorbate's atoms vibrate harmonically on a rigid slab, with imaginary modes and those under 50 cm⁻¹ raised to that, which understates the entropy of what is loosely bound. They leave out the layer's own vibrations and the entropy of its arrangements.", "°C": [200, 300, 400], "forward": {"rev-vdW-DF2_zero_point_change_to_the_top_eV": -0.02, "rev-vdW-DF2_prefactor_over_the_top_at_300_°C_per_s": "1.5e+11", "log10_rate_constant_per_s": {"rev-vdW-DF2": [-1.9, 0.4, 2.0], "r²SCAN+rVV10": [-2.2, 0.1, 1.8], "optB88-vdW": [-3.6, -1.1, 0.8], "RPBE": [-10.9, -7.0, -4.3], "range": [9.0, 7.4, 6.3], "range_without_RPBE": [1.7, 1.5, 1.2]}}, "backward": {"rev-vdW-DF2_zero_point_change_to_the_top_eV": 0.02, "rev-vdW-DF2_prefactor_over_the_top_at_300_°C_per_s": "2.0e+12", "log10_rate_constant_per_s": {"rev-vdW-DF2": [-8.1, -4.5, -2.0], "r²SCAN+rVV10": [-8.8, -5.1, -2.5], "optB88-vdW": [-8.9, -5.2, -2.6], "RPBE": [-10.1, -6.2, -3.4], "range": [2.0, 1.7, 1.4], "range_without_RPBE": [0.8, 0.7, 0.6]}}, "from_the_gas": {"about": "Of an ideal gas that is trapped at every collision, and then either leaves or takes this step, on 15 sites a nm². It assumes a free way to where the path begins, which may be a ready hole in the layer, so the real chance may be orders of magnitude lower.", "collisions_per_site_and_s_at_10_Pa": [6900.0, 6300.0, 5800.0], "log10_chance_per_collision_if_the_way_in_is_free": {"rev-vdW-DF2": [-13.4, -11.8, -10.6], "r²SCAN+rVV10": [-11.9, -10.5, -9.6], "optB88-vdW": [-13.4, -11.8, -10.6], "RPBE": [-32.7, -27.7, -24.2], "range": [20.8, 17.2, 14.6], "range_without_RPBE": [1.5, 1.3, 1.0]}}}, "in_rev-vdW-DF2": {"apart": {"SiHCl3*": "it lies clear of the slab", "Cl*": "Cl to 1 Si", "SiHCl2*": "Si to 2 Ru; H to 1 Ru"}, "along_the_path": {"before": {"eV_against_the_top_on_the_structures_mesh": -1.23, "parting_Cl1–Si2_Å": 2.05, "bonded": "it lies clear of the slab"}, "top": {"eV_against_the_top_on_the_structures_mesh": 0.0, "parting_Cl1–Si2_Å": 2.23, "bonded": "Cl to 1 Ru (×2)"}, "after": {"eV_against_the_top_on_the_structures_mesh": -0.3, "parting_Cl1–Si2_Å": 2.35, "bonded": "Cl to 1 Ru (×2); Si to 1 Ru"}}, "at_the_top": {"bonds_to_the_slab_Å": {"Cl1–Ru(s)": [2.52], "Cl4–Ru(s)": [2.69]}, "own_bonds_Å": {"Cl1–Si2": 2.23, "Si2–H3": 1.48, "Si2–Cl4": 2.17, "Si2–Cl5": 2.06}, "bader_charge_e": -0.19, "bader_charges_e": {"Cl1": -0.62, "Si2": 2.38, "H3": -0.6, "Cl4": -0.65, "Cl5": -0.69}, "work_function_eV": {"the_layer_alone": 5.67, "with_it": 5.47}, "wavenumbers_cm-1": "69i 55 66 106 130 148 152 199 225 289 401 509 680 810 2216", "to_the_nearest_spectators_Å": ["Cl1–C(l) 3.01", "Cl4–C(l) 3.12", "Cl4–C(l) 3.13"], "structure_Å": "Cl1 0.00 0.00 2.30; Si2 -1.42 1.64 2.80; H3 -0.49 2.79 2.79; Cl4 -3.39 2.53 2.50; Cl5 -1.71 1.00 4.73; Ru(s) 0.52 -0.24 -0.15; Ru(s) -2.82 2.15 -0.10; C(l) -1.10 -2.76 1.83; C(l) -1.44 4.89 1.86; C(l) -4.32 -0.36 1.79"}}, "notes": ["On the clean face, the reactants are still whole on both sides of the saddle, so it only changes how they're bound.", "In RPBE the reactant lies above the free molecule at this structure, so barriers and rates from that state mean little there."], "notes_on_the_results": {"doubts": ["Cl*, with the layer, moves an atom of the slab by about 0.79 Å, so it doesn't simply lie on the face as that was cut."]}, "run_times": ["a search for a fragment's layers with the learned potential PET-MAD (92 atoms): 1,372 s on 16 vCPUs (AMD EPYC).", "anneals by molecular dynamics, and relaxations with a learned potential, and not DFT (76 atoms): 104 s on one shared H100.", "relaxations with a learned potential, and not DFT (76 atoms): 1 s on one shared H100.", "rev-vdW-DF2 relaxation of a slab in our DFT code, 5 runs (76 atoms): 76 to 120 s each on 16 vCPUs (AMD EPYC).", "rev-vdW-DF2 single point on a slab in our DFT code, with a search for lower electronic states, 4 runs (76 to 81 atoms): 21 to 378 s each on 16 vCPUs (AMD EPYC, Intel Xeon).", "a search for a fragment's poses with the learned potential PET-MAD (69 atoms): 406 s on 16 vCPUs (AMD EPYC).", "a search for a step's saddles with the learned potential PET-MAD, 2 runs (69 to 81 atoms): 1,872 to 3,098 s each on 16 vCPUs (AMD EPYC).", "a search for a fragment's poses among spectators with the learned potential PET-MAD (81 atoms): 371 s on 16 vCPUs (AMD EPYC).", "rev-vdW-DF2 search for a saddle and its ends in our DFT code, with the learned potential PET-MAD choosing the steps (81 atoms): 3,887 s on 16 vCPUs (Intel Xeon).", "r²SCAN+rVV10 single point on a slab in our DFT code, with a search for lower electronic states, 2 runs (76 to 81 atoms): 108 to 160 s each on 16 vCPUs (AMD EPYC, Intel Xeon).", "optB88-vdW single point on a slab in our DFT code, with a search for lower electronic states, 2 runs (76 to 81 atoms): 35 to 50 s each on 16 vCPUs (AMD EPYC, Intel Xeon).", "RPBE single point on a slab in our DFT code, with a search for lower electronic states, 2 runs (76 to 81 atoms): 74 to 108 s each on 16 vCPUs (Intel Xeon).", "rev-vdW-DF2 force constants of an adsorbate by finite differences in our DFT code (81 atoms): 560 s on 16 vCPUs (Intel Xeon)."]}